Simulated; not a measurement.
{"defect": "O in place of N", "place": "4.3 Å inside the electrode from interface 1", "stack": "amorphous Ta₂O₅ between TiN(001) electrodes with 5.2 more O per nm²", "series": ["O in place of N, in a stack of amorphous Ta₂O₅ between TiN(001) electrodes with 5.2 more O per nm², by its depth"], "model": "The clean cell has 282 atoms and an area of 116 Å², with sides of 10.8 and 10.8 Å. It repeats the electrode and the oxide with no vacuum, so it's a shorted capacitor with two interfaces, whose outer planes of metal are 21.3 Å apart. The electrode is 5 atomic planes of rock-salt TiN(001). It has r²SCAN's lattice. The oxide has 6 O atoms beyond its formula for each interface. So thin a glass lies partly in layers along the electrodes. The learned potential PET-MAD melted the oxide and cooled it over 19 ps to its bulk's density, with springs that kept the electrode whole and the layers from mixing. r²SCAN took the lowest of 3 such stacks, tried 28 local disturbances on it (none of the last round lowered it by over 0.06 eV), and relaxed its atoms and period. It is one model, and a real interface has many structures. A barrier comes from a straight line through the oxide's inner potentials, extended towards the metal, though in a glass they can bend. ", "method": "Plane-wave PAW DFT, with waves that fade out about a cutoff of 510 eV and end at 561, a shifted 2×2×1 k-mesh and 0.2 eV of Gaussian smearing, extrapolated to none. The meta-GGA r²SCAN relaxed all the atoms. The screened hybrid HSE06, the meta-GGA LAK and the GGA PBEsol are single points on its structures. Each functional's last run had a search for lower electronic states, and a free spin unless a note says otherwise. A hybrid gives the oxide the widest gap of these, and is the least suited to the metal. The learned potential PET-MAD relaxed 11 starts at this site. r²SCAN relaxed 1 of the resulting forms. Before r²SCAN's lowest form was chosen, another learned potential relaxed 64 distortions of the best so far, which gave no new form to try. The lattice is the clean stack's. Every formation energy includes r²SCAN's step to a 4×4×1 mesh, which is +0.07 eV. The oxide's band edges are its bulk's in the same functional, lined up by the potential at its inner atoms. A glass's lie in the tails of its bands. The cell is neutral, so any charge on the defect comes from the electrodes, whose Fermi level sets it. Every value is for this cell's 8.6 × 10¹³ defects per cm², with no correction to a lone defect. Inside the oxide that density favours smaller charges, lowers a positive defect's levels and raises a negative one's. No value has vibrations or temperature.", "known_errors": "Against 10 measured barriers for electrons, in stacks with stoichiometric interfaces, HSE06 was 1.34 eV off on average (42% of their size), mostly too low. That failed our check, as it did no better between like cases than predicting no change. Against 8 measured barriers for electrons, in stacks with oxidised interfaces, HSE06 was 0.80 eV off on average (25% of their size), mostly too low. That failed our check, as it did no better between like cases than predicting no change. A defect's shift of the barrier had the measured sign in 9 of 9 cases in HSE06, as a median over sites, though 7 of those medians were under 0.1 eV. No formation energy or size of a shift was checked. Where this model's barriers differ from a real gate's, a defect inside the oxide can take another charge there, and its energy differs by about its charge times that. In r²SCAN, doubling the cell's area (at one k-point) lowered the formation energies of charged defects inside the oxide by 0.07 to 0.21 eV in HfO₂ (four cases, averaging 3.5% of their mean size) and by 0.4 to 0.5 eV in SiO₂ (three, 23%). It moved two in amorphous Al₂O₃ by −0.1 and +0.7 eV, the second of which had rebuilt the small cell's glass, and two at an interface by up to 0.06 eV. A harder search, from other random starts, agreed within 0.02 eV in 22 of 23 sampled cases, and lowered one O vacancy in a glass by 1.4 eV (23%). Both used only PET-MAD. Further starts from another learned potential lowered 5 of 50 cases by over 0.1 eV, by a median of 0.4 eV (19%) and up to 4.8, and the method says whether this case had those. No search annealed, so a lower form can still be missed, above all in a glass.", "conventions": "A formation energy exchanges atoms with O₂ molecules and N₂ molecules. Edges and peaks count from the Fermi level, and the near atoms' places from the defect, with z rising through the oxide from interface 1 to 2. The barrier runs from the Fermi level to the oxide's conduction edge. The bands' shift fades towards a far electrode because the two are shorted. The barrier's shift follows that of the bands back to the nearer interface, and a positive one raises the electrode's effective work function.", "the_site_in_the_clean_stack_in_r²SCAN": [{"atom": "N60", "bonds_angstrom": ["Ti 2.09", "Ti 2.09", "Ti 2.12", "Ti 2.12", "Ti 2.13", "Ti 2.13"], "bader_charge": -1.85}], "formation_energy_eV": {"HSE06": -1.47, "LAK": -1.63, "r²SCAN": -1.6, "PBEsol": -1.48}, "electron_barrier_of_the_clean_interface_eV": {"HSE06": 1.35, "LAK": 1.17, "r²SCAN": 1.09, "PBEsol": 0.96}, "shift_of_that_barrier_eV": {"HSE06": 0.0, "LAK": 0.0, "r²SCAN": 0.0, "PBEsol": 0.0}, "agreement_of_the_functionals": {"formation_energy": "the same sign in all, with a spread of 0.16 eV, or 10% of its mean size", "shift_of_the_barrier": "within 0.02 eV of zero in all, with a spread of 0.00 eV"}, "relaxed_structure": {"r²SCAN": {"bonds_angstrom": {"O283": {"Ti42": 2.16, "Ti94": 2.16, "Ti72": 2.21, "Ti65": 2.21, "Ti64": 2.21, "Ti71": 2.21}}, "largest_move_of_a_host_atom_angstrom": {"within 5 Å": 0.09, "beyond": 0.02}, "near_atoms_angstrom": {"O283": [0.0, 0.0, 0.0], "Ti42": [-0.03, 0.01, -2.16], "Ti94": [0.01, 0.01, 2.16], "Ti72": [-2.17, -0.42, -0.04], "Ti65": [-0.41, 2.17, 0.05], "Ti64": [2.17, 0.42, -0.07], "Ti71": [0.42, -2.17, 0.0], "N90": [-2.07, -0.41, 2.1], "N31": [-0.41, 2.08, -2.09], "N89": [0.42, -2.08, 2.1], "N68": [-1.66, -2.49, -0.05], "N82": [2.08, 0.42, 2.1], "N61": [-2.49, 1.66, -0.03], "N59": [2.49, -1.66, -0.02], "N54": [1.66, 2.49, -0.01], "N37": [0.42, -2.06, -2.14], "N30": [2.08, 0.42, -2.15]}}}, "electrons": {"HSE06": {"oxide_edges_nearest_the_defect_in_the_clean_stack_eV": {"valence": -3.43, "conduction": 1.35}, "bader_charges": {"O283": -1.5, "Ti42": 1.95, "Ti94": 1.95, "Ti72": 1.82, "Ti65": 1.82, "Ti64": 1.83, "Ti71": 1.84}, "their_changes_from_the_clean_stack": {"Ti42": 0.01, "Ti94": 0.01, "Ti72": -0.03, "Ti65": -0.02, "Ti64": -0.02, "Ti71": -0.02}, "spin_on_the_near_atoms_muB": 0.0, "shift_of_the_oxide's_bands_eV_by_distance_from_that_interface": {"4 Å": 0.0, "7 Å": 0.0, "10 Å": 0.0, "13 Å": -0.01, "17 Å": -0.01}}, "LAK": {"oxide_edges_nearest_the_defect_in_the_clean_stack_eV": {"valence": -2.74, "conduction": 1.17}, "bader_charges": {"O283": -1.49, "Ti42": 1.97, "Ti94": 1.97, "Ti72": 1.85, "Ti65": 1.85, "Ti64": 1.86, "Ti71": 1.87}, "their_changes_from_the_clean_stack": {"Ti42": 0.0, "Ti94": 0.01, "Ti72": -0.02, "Ti65": -0.02, "Ti64": -0.02, "Ti71": -0.02}, "spin_on_the_near_atoms_muB": 0.0, "shift_of_the_oxide's_bands_eV_by_distance_from_that_interface": {"4 Å": -0.01, "7 Å": -0.01, "10 Å": -0.01, "13 Å": -0.01, "17 Å": -0.01}}, "r²SCAN": {"oxide_edges_nearest_the_defect_in_the_clean_stack_eV": {"valence": -2.63, "conduction": 1.09}, "bader_charges": {"O283": -1.47, "Ti42": 1.91, "Ti94": 1.9, "Ti72": 1.79, "Ti65": 1.79, "Ti64": 1.8, "Ti71": 1.8}, "their_changes_from_the_clean_stack": {"Ti42": 0.01, "Ti94": 0.01, "Ti72": -0.02, "Ti65": -0.02, "Ti64": -0.02, "Ti71": -0.01}, "spin_on_the_near_atoms_muB": 0.0, "shift_of_the_oxide's_bands_eV_by_distance_from_that_interface": {"4 Å": -0.01, "7 Å": 0.0, "10 Å": -0.01, "13 Å": -0.01, "17 Å": -0.01}}, "PBEsol": {"oxide_edges_nearest_the_defect_in_the_clean_stack_eV": {"valence": -2.3, "conduction": 0.96}, "bader_charges": {"O283": -1.41, "Ti42": 1.8, "Ti94": 1.8, "Ti72": 1.69, "Ti65": 1.7, "Ti64": 1.7, "Ti71": 1.71}, "their_changes_from_the_clean_stack": {"Ti42": 0.01, "Ti94": 0.02, "Ti72": -0.01, "Ti65": -0.01, "Ti64": -0.01, "Ti71": -0.01}, "spin_on_the_near_atoms_muB": 0.0, "shift_of_the_oxide's_bands_eV_by_distance_from_that_interface": {"4 Å": 0.0, "7 Å": 0.0, "10 Å": -0.01, "13 Å": -0.01, "17 Å": -0.01}}}, "run_times": ["search of the defect's forms with the learned potential PET-MAD (282 atoms): 94 s on 16 vCPUs (Intel Xeon).", "relaxation with r²SCAN, 2 runs (282 atoms): 140 to 452 s each on 16 vCPUs (AMD EPYC).", "single point with r²SCAN, 4 runs (282 atoms): 332 to 1,119 s each on 32 vCPUs (AMD EPYC, Intel Xeon).", "relaxations with a learned potential, and not DFT (282 atoms): 11 s on one shared H100.", "single point with HSE06, 2 runs (282 atoms): 228 to 243 s each on one H200.", "single point with LAK, 2 runs (282 atoms): 669 to 810 s each on 32 vCPUs (AMD EPYC).", "single point with PBEsol, 2 runs (282 atoms): 450 to 1,125 s each on 32 vCPUs (AMD EPYC, Intel Xeon)."]}